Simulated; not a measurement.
{"formula": "Ba2CaCrO6", "space_group": "Fm-3m", "property": "electric field gradients and quadrupole couplings", "method": {"name": "r²SCAN", "program": "dft", "known_error": "In our tests on 74 crystals, 83 quadrupole couplings of various elements lay typically 10% from the measured ones, and within 25% four times in five, though small ones can be far off."}, "notes": ["The gradients are for atoms at rest. Vzz is the tensor's principal value of largest size. A coupling is the size of eQVzz/h, for the isotope's tabulated quadrupole moment Q (Stone, IAEA, INDC(NDS)-0833, 2021)."], "values": {"sites": {"Ba": {"Vzz_1e21_V_per_m2": 0.0}, "Ca": {"Vzz_1e21_V_per_m2": 0.0}, "Cr": {"Vzz_1e21_V_per_m2": 0.0}, "O": {"Vzz_1e21_V_per_m2": 2.52, "asymmetry": 0.0, "Vzz_axis": "along ⟨100⟩ (towards a neighbouring Cr)", "isotope": "17O", "quadrupole_coupling_size_MHz": 1.56, "highest_NQR_line_MHz": 0.468}}}, "structure": {"cell": {"a": 8.208}, "sites": [["Ba", "8c", 0.25, 0.25, 0.25], ["Ca", "4a", 0, 0, 0], ["Cr", "4b", 0.5, 0.5, 0.5], ["O", "24e", 0.2768, 0, 0]], "relaxed_in": "r²SCAN", "starting_structure": "a calculated one from the Open Quantum Materials Database"}, "ground_state": {"method": "r²SCAN", "program": "dft", "energy_above_hull_meV_per_atom": 98, "magnetic_order": "none"}, "notes_on_the_results": {"notes": ["Among the atoms of O, Vzz lies along 3 different directions.", "By Löwdin's projections, O's p orbital along the axis of Vzz holds 1.59 electrons, and the two across it 1.63 each on average. These counts move charge from anions to cations, so they compare only between sites with like neighbours, and to about 0.03 electron. In our tests an imbalance of under 0.2 electron followed the gradient poorly.", "The remaining notes are on the crystal's structure and ground state.", "At its size, the gap in r²SCAN is typically 20 to 40% too narrow, by our tests, and can be under half the real one."]}, "run_times": {"this_property": ["r²SCAN single point with electric field gradients (10 atoms, 7×7×7 k-mesh): 8 s on 4 vCPUs (AMD EPYC).", "r²SCAN single point (10 atoms, 7×7×7 k-mesh): 8 s on 4 vCPUs (AMD EPYC).", "Together these used 64 vCPU-seconds."]}}